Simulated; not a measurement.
{"formula": "Gd2NBr3", "space_group": "P-1", "property": "electronic permittivity and Born charges", "method": {"name": "HSE06 perturbation theory, with the ions held, on the structure from r²SCAN+rVV10, in its magnetic order", "program": "dft", "known_error": "In our tests of HSE06 on 15 magnetic insulators, beside four in which it gave no value or didn't finish, the electronic permittivity was typically 6% from the measured one, and no crystal's mean error was much over 10%, except in two compounds of Eu, whose values were 20 and 51% too high."}, "notes": ["The indices and the reflectance, at normal incidence, hold well below the gap and above the vibrations, and the polarisability is by Clausius and Mossotti's relation. A single permittivity is a mean over directions, and the single index and the reflectance follow from the mean electronic permittivity. The principal indices are listed lowest first, and the birefringence is their spread.", "Tensors have x along a and y in the plane of a and b, and a Born tensor is that of the atom at its site's listed position, with a row for each direction of the field. An element's sites are numbered in the structure's order.", "The structure's stability wasn't tested in HSE06.", "The remaining notes are on the crystal's structure and ground state.", "The gap of a halide in r²SCAN+rVV10 is typically 25 to 35% too narrow, by our tests.", "r²SCAN+rVV10 can choose the wrong magnetic order, or give one to a crystal that really has none."], "caution": "Some of these results are doubtful; see the notes after them.", "structure": {"cell": {"a": 8.231, "b": 8.338, "c": 10.264, "alpha": 107.25, "beta": 103.84, "gamma": 99.24}, "sites": [["Gd", "2i", 0.0725, 0.4182, 0.3566], ["Gd", "2i", 0.2002, 0.2571, 0.6742], ["Gd", "2i", 0.3443, 0.5789, 0.0596], ["Gd", "2i", 0.4073, 0.6601, 0.7291], ["N", "2i", 0.1529, 0.4773, 0.5934], ["N", "2i", 0.4023, 0.4721, 0.8521], ["Br", "2i", 0.035, 0.6394, 0.1731], ["Br", "2i", 0.0731, 0.0698, 0.3629], ["Br", "2i", 0.2237, 0.8167, 0.9113], ["Br", "2i", 0.2255, 0.2558, 0.1122], ["Br", "2i", 0.4291, 0.656, 0.4364], ["Br", "2i", 0.4546, 0.0547, 0.7418]], "relaxed_in": "r²SCAN+rVV10", "starting_structure": "a measured one from the Crystallography Open Database"}, "values": {"electronic_permittivity": 4.12, "refractive_index": 2.03, "principal_refractive_indices": [1.985, 2.018, 2.087], "birefringence": 0.103, "reflectance_below_the_gap": 0.116, "electronic_polarisability_Å3_per_formula_unit": 19.3, "electronic_permittivity_tensor": [[4.13, -0.06, 0.1], [-0.06, 4.0, -0.13], [0.1, -0.13, 4.24]], "born_charges_e": [{"site": "Gd1", "mean": 3.48, "tensor": [[3.81, -0.27, 0.11], [-0.41, 2.62, -0.56], [0.11, -0.51, 3.99]]}, {"site": "Gd2", "mean": 3.66, "tensor": [[3.27, -0.08, 0.48], [-0.09, 4.07, 0.3], [0.52, 0.3, 3.63]]}, {"site": "Gd3", "mean": 3.6, "tensor": [[3.86, -0.36, 0.18], [-0.33, 2.73, -0.33], [0.16, -0.55, 4.22]]}, {"site": "Gd4", "mean": 3.57, "tensor": [[3.58, 0.25, 0.22], [0.26, 3.58, -0.42], [0.15, -0.31, 3.56]]}, {"site": "N1", "mean": -3.32, "tensor": [[-3.53, 0.27, -0.63], [0.42, -2.72, 0.41], [-0.56, 0.41, -3.71]]}, {"site": "N2", "mean": -3.38, "tensor": [[-3.22, 0.12, -0.49], [0.21, -2.66, 0.33], [-0.43, 0.39, -4.27]]}, {"site": "Br1", "mean": -1.29, "tensor": [[-1.87, 0.12, 0.29], [0.18, -0.81, 0.13], [0.29, 0.2, -1.18]]}, {"site": "Br2", "mean": -1.25, "tensor": [[-0.65, -0.14, -0.19], [-0.31, -1.88, -0.18], [-0.2, -0.18, -1.21]]}, {"site": "Br3", "mean": -1.13, "tensor": [[-1.13, 0.21, -0.09], [0.13, -0.89, 0.19], [-0.08, 0.13, -1.37]]}, {"site": "Br4", "mean": -1.22, "tensor": [[-1.48, -0.02, 0.08], [-0.12, -1.04, 0.18], [0.05, 0.2, -1.15]]}, {"site": "Br5", "mean": -1.37, "tensor": [[-1.7, -0.29, 0.27], [-0.27, -0.82, 0.21], [0.31, 0.13, -1.59]]}, {"site": "Br6", "mean": -1.34, "tensor": [[-0.94, 0.18, -0.23], [0.33, -2.18, -0.26], [-0.31, -0.22, -0.91]]}]}, "ground_state": {"method": "r²SCAN+rVV10", "program": "dft", "energy_above_hull_meV_per_atom": 0, "magnetic_order": "ferrimagnetic", "kind_of_order_is_decided_in_this_method": false}, "notes_on_the_results": {"notes": ["Those differ slightly, which adds to the error of any difference between the runs, and can by itself fail a check.", "The field's k-mesh was a little too coarse. So HSE06's response is corrected by half of the change that PBEsol shows from that mesh to a converged one, since HSE06's electronic permittivity changed by about that share in our tests. Uncorrected, the mean electronic permittivity is 4.08.", "The remaining notes are on the crystal's structure and ground state.", "The magnetic order is undecided, since the lowest states are too close to rank with confidence. Its opposed Gd moments are equal, as in an antiferromagnet, and it counts as ferrimagnetic only because no symmetry relates their sites."]}, "run_times": {"this_property": ["HSE06 single point (24 atoms, 8 k-points, spin-polarised): 2.7 min on 16 vCPUs (Intel Xeon).", "HSE06 DFPT permittivity and Born charges with their ground state (24 atoms, 8 k-points, spin-polarised): 47 min on 32 vCPUs (Intel Xeon).", "PBEsol single point, 2 runs (24 atoms, spin-polarised): 13 s (18 k-points) and 71 s (80 k-points) on 16 vCPUs (Intel Xeon).", "PBEsol single point with band energies, 2 runs (24 atoms, 80 k-points, spin-polarised): 87 s (bands at 37 k-points) and 2.7 min (bands at 96 k-points) on 16 vCPUs (Intel Xeon).", "PBEsol DFPT permittivity and Born charges with their ground state (24 atoms, 8 k-points, spin-polarised): 8.1 min on 16 vCPUs (Intel Xeon).", "PBEsol DFPT permittivity and Born charges with their ground state (24 atoms, 36 k-points, further k-points of its own for the field's response, spin-polarised): 8.2 min on 16 vCPUs (Intel Xeon).", "Together these used 32 vCPU-hours."]}}